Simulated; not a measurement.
{"formula": "YAuSe2", "space_group": "Pc", "property": "effective masses", "method": {"name": "r²SCAN without spin–orbit coupling or phonons, as the bare bands' conductivity masses, averaged over each edge's carriers at 300 K", "program": "The DFT code and BoltzTraP2 26.3.1", "known_error": "In our tests against HSE06 with spin–orbit coupling, r²SCAN's mean masses were 8% off for the electrons of 12 semiconductors and 13% off for the holes of nine, which were mostly too light."}, "notes": ["A carrier's mass is the harmonic mean over directions.", "The distance to the next band is the least at one k-point, among the states within 0.1 eV of the edge.", "Spin–orbit coupling on its heavy atoms can change the masses markedly.", "Coordinates of k are in the reciprocal axes of the conventional cell."], "caution": "The crystal's structure or ground state is in some doubt; see the notes after the results.", "structure": {"cell": {"a": 6.512, "b": 3.968, "c": 7.644, "beta": 106.91}, "sites": [["Y", "2a", 0, 0.0013, 0], ["Au", "2a", 0.3832, 0.4996, 0.5955], ["Se", "2a", 0.3682, 0.0952, 0.3416], ["Se", "2a", 0.8405, 0.4923, 0.7105]], "relaxed_in": "r²SCAN", "starting_structure": "a calculated one from the Alexandria database"}, "values": {"electron_mass_mₑ": 0.27, "electron_masses_by_direction_mₑ": {"along c": 0.11, "along b": 0.55, "normal to the bc plane": 3.4}, "electron_density_of_states_mass_mₑ": 0.93, "effective_density_of_conduction_states_at_300_K_per_cm3": 2.2e+19, "conduction_bottom_at": "near k = (0.15, 0.5, 0.37)", "distance_to_the_next_conduction_band_eV": 0.64, "hole_mass_mₑ": 0.53, "hole_masses_by_direction_mₑ": {"along b": 0.36, "along c": 0.38, "normal to the bc plane": 4.2}, "hole_density_of_states_mass_mₑ": 3.1, "effective_density_of_valence_states_at_300_K_per_cm3": 1.4e+20, "valence_top_at": "near k = (0.29, 0, 0.33)", "distance_to_the_next_valence_band_eV": 0.15}, "ground_state": {"method": "r²SCAN", "program": "dft", "energy_above_hull_meV_per_atom": 104, "magnetic_order": "none"}, "notes_on_the_results": {"notes": ["The remaining notes are on the crystal's structure and ground state.", "Another structure of this formula, one built by analogy with a form of YAgSe₂, in space group Pnma, lies 47 meV per atom below the crystal.", "At its size, the gap in r²SCAN is typically 20 to 40% too narrow, by our tests, and can be under half the real one."]}, "run_times": {"this_property": ["r²SCAN single point with band energies, 2 runs (8 atoms, 120 k-points): 24 s (bands at 2 k-points) and 44 s (bands at 84 k-points) on 4 vCPUs (Intel Xeon).", "r²SCAN single point with band energies, 4 runs (8 atoms, 120 k-points): from 22 s (bands at 288 k-points) to 49 s (bands at 320 k-points) on 16 vCPUs (Intel Xeon), summing to 2.1 min.", "BoltzTraP2, band interpolation and Boltzmann transport (8 atoms, 5 bands, 595 irreducible k-points): 6 s on 4 vCPUs (AMD EPYC).", "Together these used 38 vCPU-minutes."]}}